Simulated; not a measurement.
{"formula": "CaGeF", "space_group": "R-3m", "property": "phonon spectrum", "method": {"name": "harmonic phonons by finite displacements in r²SCAN", "program": "The DFT code for the forces and phonopy 4.13 for the interpolation, with our own scripts for the force constants and sums", "known_error": "In our tests of r²SCAN on insulators without moments, the highest optical frequency at Γ, without any longitudinal shift, was typically 1.3% from the measured one (91 crystals) and the entropy at 298 K 1.2% (62), with nine in ten within about 6 and 4%, but one soft polar mode was 30% too low."}, "notes": ["The force constants are from frozen waves at 8 distinct wavevectors, on a superlattice that is at least 15 Å across.", "The LO–TO splitting is from Born charges and ε∞ found by perturbation theory with r²SCAN.", "The optical frequencies at Γ are without the shift of the longitudinal modes.", "The sums over the modes are given whether or not the crystal survives to each temperature, and leave out anharmonicity and thermal expansion.", "An instability between the calculated wavevectors could be missed, as could a weak one to a uniform strain.", "The Debye temperature is that of a Debye spectrum with the same mean frequency, and can lie far from the usual one, which rests on the sound waves.", "The dispersion's lines are in the reciprocal axes of the conventional cell, and run from Γ up to the wave that doubles the primitive cell. A point with * is interpolated, which is least sure for the lowest branches, and can make a real mode imaginary. At ζ = 0 the longitudinal modes have their shift for that direction.", "Wavevectors q are in the reciprocal axes of the conventional cell.", "The remaining notes are on the crystal's structure and ground state.", "The gap in r²SCAN is typically 20 to 30% too narrow, by our tests."], "structure": {"cell": {"a": 3.923, "c": 24.754}, "sites": [["Ca", "6c", 0, 0, 0.1038], ["Ge", "6c", 0, 0, 0.3546], ["F", "6c", 0, 0, 0.1978]], "relaxed_in": "r²SCAN", "starting_structure": "a calculated one from the Alexandria database"}, "values": {"has_imaginary_modes": false, "highest_frequency_cm-1": 411, "optical_frequencies_at_gamma_cm-1": [115, 115, 130, 130, 150, 211, 211, 237, 256, 256, 259, 259, 266, 277, 313], "highest_longitudinal_frequency_at_gamma_cm-1": 410, "frequencies_at_zone_boundary_cm-1": {"q = (0, 0, 3/2)": [57, 57, 79, 79, 90, 117, 144, 144, 214, 214, 246, 256, 256, 256, 256, 266, 314, 411], "q = (0, 1/2, 1)": [78, 89, 112, 130, 150, 153, 167, 194, 202, 203, 231, 233, 244, 259, 266, 270, 308, 309], "q = (1/2, 0, 1/2)": [82, 103, 113, 117, 139, 156, 166, 176, 189, 202, 236, 244, 246, 260, 267, 269, 308, 320]}, "dispersion_cm-1": {"(ζ, 0, 0)": {"ζ = 0": [0, 0, 0, 115, 119, 130, 130, 150, 211, 237, 256, 256, 259, 259, 260, 266, 277, 313], "ζ = 3/8*": [82, 99, 104, 114, 127, 162, 170, 188, 193, 196, 229, 243, 243, 251, 269, 273, 306, 322], "ζ = 3/4": [65, 66, 86, 119, 142, 144, 153, 174, 202, 205, 233, 237, 245, 246, 264, 278, 307, 320], "ζ = 9/8*": [51, 61, 85, 89, 104, 136, 145, 154, 201, 208, 240, 248, 253, 253, 260, 273, 318, 341], "ζ = 3/2": [78, 89, 112, 130, 150, 153, 167, 194, 202, 203, 231, 233, 244, 259, 266, 270, 308, 309]}, "(ζ, ζ, 0)": {"ζ = 0": [0, 0, 0, 115, 119, 130, 130, 150, 211, 237, 256, 256, 259, 259, 260, 266, 277, 313], "ζ = 1/6*": [75, 93, 103, 113, 134, 142, 155, 192, 200, 201, 230, 233, 243, 254, 264, 276, 302, 321], "ζ = 1/4": [95, 100, 103, 135, 151, 160, 179, 182, 191, 202, 224, 224, 234, 251, 267, 276, 308, 316], "ζ = 1/3*": [102, 109, 109, 142, 145, 165, 180, 181, 194, 194, 223, 226, 237, 251, 262, 276, 309, 309], "ζ = 1/2": [78, 89, 112, 130, 150, 153, 167, 194, 202, 203, 231, 233, 244, 259, 266, 270, 308, 309]}, "(0, 0, ζ)": {"ζ = 0": [0, 0, 0, 115, 115, 130, 130, 160, 211, 211, 237, 256, 256, 259, 259, 266, 313, 410], "ζ = 3/8*": [17, 17, 27, 109, 109, 134, 134, 156, 211, 211, 238, 256, 256, 259, 259, 266, 313, 410], "ζ = 3/4*": [34, 34, 52, 98, 98, 139, 139, 144, 212, 212, 242, 256, 256, 258, 258, 266, 313, 411], "ζ = 9/8*": [49, 49, 76, 87, 87, 128, 143, 143, 214, 214, 244, 256, 256, 257, 257, 266, 314, 411], "ζ = 3/2": [57, 57, 79, 79, 90, 117, 144, 144, 214, 214, 246, 256, 256, 256, 256, 266, 314, 411]}}, "density_of_states": {"bin_width_cm-1": 25, "percent_of_modes": [0, 1, 2, 9, 9, 9, 8, 11, 7, 16, 14, 2, 10, 0, 0, 0, 0]}, "mean_frequency_cm-1": 197, "mean_frequency_by_element_cm-1": {"Ca": 182, "Ge": 171, "F": 238}, "debye_temperature_of_the_mean_frequency_K": 378, "widest_gap_cm-1": 0, "zero_point_energy_meV_per_atom": 36.6, "vibrational_free_energy_meV_per_atom": {"50 K": 36, "100 K": 34, "200 K": 18, "298 K": -7, "600 K": -128, "1000 K": -347}, "vibrational_entropy_J_per_K_mol_atoms": {"50 K": 2.1, "100 K": 8.3, "200 K": 20.5, "298 K": 29.3, "600 K": 46.0, "1000 K": 58.6}, "isochoric_heat_capacity_J_per_K_mol_atoms": {"50 K": 5.0, "100 K": 13.6, "200 K": 20.9, "298 K": 23.0, "600 K": 24.4, "1000 K": 24.8}, "isochoric_specific_heat_at_298_K_J_per_g_K": 0.523, "mean_on_site_force_constant_N_per_m": {"Ca": 87, "Ge": 148, "F": 68}, "rms_displacement_along_one_axis_at_298_K_Å": {"Ca": 0.096, "Ge": 0.086, "F": 0.106}, "rms_displacement_along_one_axis_at_0_K_Å": {"Ca": 0.052, "Ge": 0.041, "F": 0.065}, "rms_displacement_by_axis_at_298_K_Å": {"Ca": {"c": 0.097, "perpendicular to c": 0.095}, "Ge": {"c": 0.089, "perpendicular to c": 0.084}, "F": {"c": 0.098, "perpendicular to c": 0.11}}}, "ground_state": {"method": "r²SCAN", "program": "dft", "energy_above_hull_meV_per_atom": 55, "magnetic_order": "none"}, "notes_on_the_results": {"notes": ["The zone's boundary is listed only where a wave doubles the cell. The softest mode there has 85% of its kinetic energy on Ge and 13% on Ca, and moves the atoms mostly perpendicular to c. Ge moves furthest.", "The spectrum has no gap wider than 6 cm⁻¹."]}, "run_times": {"this_property": ["r²SCAN single point, 7 runs (6 atoms, 256 k-points): 11 to 30 s each on 4 vCPUs (Intel Xeon), summing to 3.0 min.", "r²SCAN single point, 37 runs: from 6 s (12 atoms, 128 k-points) to 43 s (24 atoms, 64 k-points) on 16 vCPUs, summing to 9.4 min.", "r²SCAN DFPT permittivity and Born charges with their ground state (6 atoms, 196 k-points, 2,646-point k-mesh for the density and further k-points of its own for the field's response): 3.9 min on 4 vCPUs (Intel Xeon).", "phonopy, phonon spectrum and thermal properties from given force constants (6 atoms): 3 s on 4 vCPUs (AMD EPYC).", "phonopy, phonon density of states from given force constants (6 atoms): 2 s on 4 vCPUs (AMD EPYC).", "phonopy, phonon dispersion from given force constants (6 atoms): 2 s on 4 vCPUs (AMD EPYC).", "Together these used 3.0 vCPU-hours."]}}